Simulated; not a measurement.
{"property": "formation energy and charge levels of a defect in a 2D semiconductor or insulator", "host": "monolayer GeS (puckered)", "formula": "GeS", "defect": "the atoms of NH on a site of S", "symbol": "NH_S", "series": ["Groups on a site of S, in monolayer GeS, with what is put in changing", "Monolayers with NH on the site of an anion, with the host changing"], "method": "Plane-wave PAW DFT in our DFT code, on a free-standing monolayer that repeats only in its plane, with no symmetry and no vibrations. r²SCAN+rVV10 made 93 rough relaxations in a cell of 48 sites at one k-point, from different sites, remade bonds, random moves and net spins, and from the lowest neutral shapes among 120 relaxations in a learned potential. The search had no starts from the learned potential PET-MAD. In 3,051 other cases its starts gave a neutral form over 0.1 eV (4% of a typical gap) below the other first starts' in 1.0%, and such a form of another defect in 2.4%. That test covered only neutral states. r²SCAN+rVV10 relaxed the lowest few at each charge in the main cell of 100 sites at Γ, and HSE06, which has no dispersion here, relaxed the lowest few of those, and each charge's shape at the next. r²SCAN+rVV10 also tried HSE06's lowest. rev-vdW-DF2 relaxed only r²SCAN+rVV10's lowest, or failing that HSE06's. Each of these three functionals has its own lattice, which is held. Forces were brought under 0.025 eV/Å. The charges from −2 to +2 were tried. The screened hybrid is a single point on HSE06's structure. It is r²SCAN with a share of exact exchange that follows the sheet's calculated screening, from 12% at short range to 100% at long range. Spin–orbit coupling is only in the values that name it, which are single points with any moment along the normal. Each listed charge's lowest state in the main cell was tested by our DFT code's search for lower electronic states. A charged cell is corrected to a lone defect by our own form of the dielectric-slab correction (after Komsa and others, Phys. Rev. X 4, 031044), with r²SCAN+rVV10's static polarisabilities and the far atoms' potentials. VASP 6.6.1 repeated r²SCAN+rVV10's structures as single points.", "lab_check_and_known_error": "This kind missed its lab check for levels, sites and ionisation energies, and passed it for the type of doping. The levels were measured by tunnelling in Mo and W dichalcogenides on substrates, while these sheets are free, and are themselves uncertain by 0.1 to 0.35 eV. With spin–orbit shifts added, HSE06's one-electron levels missed 21 measured depths by 0.30 eV on average (14% of the gap, against a mark of 10%), mostly by being shallower, and ordered 87% of clearly different pairs rightly. Its charge transition levels missed 12 by 0.29 eV (15%), the screened hybrid's by 0.27 (14%), and both ordered only 55% rightly. HSE06 had the measured type of doping in 24 of 26 cases, and the site, shape or spin in 10 of 14, some of them measured on thicker crystals, and two hosts' ionisation energies missed by 3% on average. Before doubtful measurements were set aside those were 25 of 29, 10 of 15 and, for three hosts, 6%. No formation energy was checked against a measurement. In r²SCAN+rVV10, and mostly in Mo and W dichalcogenides, a cell about twice as large moved formation energies and levels by 0.02 eV on average (under 1% of the mean energy or gap), though a shallow carrier's can move by 0.2. In that functional VASP repeated 49 formation energies to 0.02 eV on average (0.7% of their mean size), and 99 levels to under 0.01 eV (0.3% of the gap). In 59 cases from across this kind, a search with three times the starts found an HSE06 state that was over 0.1 eV lower (4% of a typical gap) at 10 of 195 charges, by up to 0.85 eV, though at none in a Mo or W dichalcogenide.", "definitions": "A defect counts as named while its guests stay near their sites and no other atom leaves its own by most of a bond. Other defects of the same atoms, such as swaps, weren't searched in full. Charge transition levels are thermodynamic, between the lowest shapes and spins found at each charge, and include the weakly screened energy of charging a sheet in vacuum. Of the band gaps, only the screened hybrid's and G₀W₀'s have that energy too, so a level just beyond another method's edge (a negative depth) can be inside a free sheet's gap. The screened hybrid's depths can be a few tenths of an eV too large, as its gap is mostly wider than G₀W₀'s and lacks spin–orbit coupling. A substrate or a dielectric would narrow the gap, and make donors and acceptors shallower. A carrier spreads over the cell if its mean weight on the outer half of the atoms is over 60% of that on all. A charge that is only such a carrier isn't counted, and a method that doesn't hold a charge has no value for its levels. A defect that is positive at mid-gap acts as a donor, and one that is negative as an acceptor, while a neutral one may still be a deep trap. There two charges are given where a level lies within 0.1 eV, and a neutral defect's spread carrier counts as given up. The screening length is 2π times the in-plane polarisability. One-electron levels are Kohn–Sham eigenvalues above that method's valence band, aligned by the far atoms with no charge correction. They're among the ten bands on either side of the last filled one, less those that spread over the cell. Without spin or spin–orbit coupling each holds two electrons. HSE06's solid reservoirs have r²SCAN+rVV10's cells, which are scaled to its own minimum unless they hold layers, chains or molecules. In a limit that is rich in one of the host's elements, the monolayer sets the other's, and no further compound is considered. A method in which the monolayer is unstable against its elements has no such limits. Heights count from the bent sheet, and nearest atoms are in Å from the defect's middle, with z along the normal. Moments are Hirshfeld's. A small v is a vacancy.", "notes": ["NH_S(+2) fits the model of its charge poorly, so its correction is less sure.", "NH_S(+1) is counted, in r²SCAN+rVV10 and the runs that start from it, with another shape. There: One N lies 0.43 Å inwards and 0.27 Å sideways from a site of S, with 3 Ge at 1.85, 1.87 and 1.99 Å. One H lies 0.75 Å beyond the sheet's outer plane of atoms, leaning from its nearest atom, with 1 Ge at 1.52 Å. Around a taken site of S, Ge–Ge has closed from 3.53 to 3.07 Å, Ge–Ge has closed from 3.90 to 3.12 Å and Ge–Ge has closed from 3.90 to 3.42 Å. The sheet bends by 0.2 Å across the cell.", "NH_S(-2) fits the model of its charge poorly, so its correction is less sure.", "In the screened hybrid the charge +1 is stable over less than 0.15 eV, which is within the method's error.", "In the screened hybrid the charge -1 is stable over less than 0.15 eV, which is within the method's error.", "In the screened hybrid the charge -2 isn't listed as stable, since it's the lowest only at Fermi levels where the perfect sheet itself traps carriers, or within 0.05 eV of those."], "host_values": {"lattice_constants_Å": {"HSE06": [3.543, 4.653], "r²SCAN+rVV10": [3.533, 4.606], "rev-vdW-DF2": [3.67, 4.376]}, "bonds_in_HSE06_Å": {"Ge–S": [2.4, 2.41]}, "band_gap_eV": {"HSE06": 2.46, "screened hybrid": 3.46, "r²SCAN+rVV10": 1.98, "rev-vdW-DF2": 1.65, "r²SCAN+rVV10 with spin–orbit coupling": 1.96, "G₀W₀ from r²SCAN, on HSE06's structure": 3.44}, "valence_band_from_the_vacuum_eV": {"HSE06": -5.59, "screened hybrid": -6.14, "r²SCAN+rVV10": -5.34, "rev-vdW-DF2": -5.16, "r²SCAN+rVV10 with spin–orbit coupling": -5.34}, "static_screening_length_in_r²SCAN+rVV10_Å": 34.8, "carriers_trapped_by_the_perfect_sheet": {"about": "In the same cells and methods, the sheet with no defect was searched for a pair of holes or of electrons that traps itself, from joined atoms and broken bonds, and in HSE06 for a single carrier, from a few distortions. A positive depth means that they are lower trapped than in the band, and a negative one that the state is metastable. No barrier to trapping was calculated, and none of this was checked against a measurement.", "states": [{"carriers": "an electron", "structure_in_HSE06": "No bond is made or broken. The sheet bends by 0.1 Å across the cell. The largest moment is 0.28 μB, on Ge.", "transition": "(0/-1)", "below_the_conduction_band_eV": {"HSE06": -0.33, "screened hybrid": 0.19}}, {"carriers": "two electrons", "structure_in_HSE06": "One S lies 0.87 Å outwards and 0.64 Å sideways from a site of S, with 2 Ge at 2.31 Å. From it, that site's other neighbours are 1 Ge at 3.06 Å. Of the host's atoms, these have drawn apart: Ge–S from 2.41 to 3.12 Å and Ge–S from 2.41 to 3.13 Å. The sheet bends by 0.4 Å across the cell.", "transition": "(0/-2)", "below_the_conduction_band_eV": {"HSE06": -0.29, "screened hybrid": 0.2, "r²SCAN+rVV10": -0.5}}, {"carriers": "a hole", "structure_in_HSE06": "No bond is made or broken. The sheet bends by 0.2 Å across the cell. The largest moment is 0.40 μB, on Ge.", "transition": "(+1/0)", "above_the_valence_band_eV": {"HSE06": -0.45, "screened hybrid": 0.01}}, {"carriers": "two holes", "structure_in_HSE06": "One S lies 0.40 Å outwards and 1.13 Å sideways from a site of S, with 3 Ge at 2.27, 2.50 and 2.58 Å. From it, that site's other neighbours are 1 Ge at 4.03 Å. The sheet bends by 0.5 Å across the cell.", "transition": "(+2/0)", "above_the_valence_band_eV": {"HSE06": -0.61, "screened hybrid": -0.24, "r²SCAN+rVV10": -0.97}}]}, "formation_energy_eV_per_formula_unit": {"HSE06": -0.44, "r²SCAN+rVV10": -0.32, "rev-vdW-DF2": -0.46}}, "formation_energy_when_neutral_eV": {"from N₂ gas, H₂ gas and α-S": {"HSE06": 0.63, "r²SCAN+rVV10": 0.43, "rev-vdW-DF2": 0.58, "r²SCAN+rVV10 in VASP": 0.43}, "on the two limits": "They are lower bounds, since a guest's own compounds with the host's elements may form first, which can raise them by several eV.", "Ge-rich, with N from N₂ gas and H from H₂ gas": {"HSE06": 0.19, "r²SCAN+rVV10": 0.11, "rev-vdW-DF2": 0.11}, "S-rich, with N from N₂ gas and H from H₂ gas": {"HSE06": 0.63, "r²SCAN+rVV10": 0.43, "rev-vdW-DF2": 0.58}}, "charge_with_the_Fermi_level_at_mid_gap": {"HSE06": "0", "screened hybrid": "0", "r²SCAN+rVV10": "0", "rev-vdW-DF2": "0"}, "charges_stable_within_the_gap": {"HSE06": [0], "screened hybrid": [1, 0, -1]}, "charge_transition_levels": [{"transition": "(+2/+1)", "caution": "Some of these results are doubtful; see the notes after them.", "from_the_vacuum_eV": {"HSE06": -6.26, "screened hybrid": -6.54, "r²SCAN+rVV10": -6.04, "r²SCAN+rVV10 with spin–orbit coupling": -6.04, "r²SCAN+rVV10 in VASP": -6.03}, "above_the_valence_band_eV": {"HSE06": -0.67, "screened hybrid": -0.39, "r²SCAN+rVV10": -0.7, "r²SCAN+rVV10 with spin–orbit coupling": -0.71}, "below_the_conduction_band_eV": {"HSE06": 3.13, "screened hybrid": 3.85, "r²SCAN+rVV10": 2.68, "r²SCAN+rVV10 with spin–orbit coupling": 2.66}, "notes_on_the_results": {"caution": ["In HSE06 and the screened hybrid the perfect sheet's own level for trapped holes is deeper than this one or within 0.2 eV of it, so in this step the defect holds them little better, if at all. At the charge +1, r²SCAN+rVV10 has another shape or spin than HSE06, and rev-vdW-DF2 starts from that. In that shape the group has parted. At the charge +2 the carrier is lower when spread over the cell in r²SCAN+rVV10, where a higher state that holds it is counted. At the charge +1 the carrier is lower when spread over the cell in HSE06 and r²SCAN+rVV10, where a higher state that holds it is counted."]}}, {"transition": "(+1/0)", "caution": "Some of these results are doubtful; see the notes after them.", "from_the_vacuum_eV": {"HSE06": -5.95, "screened hybrid": -6.05, "r²SCAN+rVV10": -6.39, "r²SCAN+rVV10 with spin–orbit coupling": -6.39, "r²SCAN+rVV10 in VASP": -6.42}, "above_the_valence_band_eV": {"HSE06": -0.36, "screened hybrid": 0.09, "r²SCAN+rVV10": -1.06, "r²SCAN+rVV10 with spin–orbit coupling": -1.06}, "below_the_conduction_band_eV": {"HSE06": 2.82, "screened hybrid": 3.37, "r²SCAN+rVV10": 3.04, "r²SCAN+rVV10 with spin–orbit coupling": 3.01}, "notes_on_the_results": {"caution": ["In HSE06 and the screened hybrid the perfect sheet's own level for trapped holes is deeper than this one or within 0.2 eV of it, so in this step the defect holds them little better, if at all. At the charge +1, r²SCAN+rVV10 has another shape or spin than HSE06, and rev-vdW-DF2 starts from that. In that shape the group has parted. At the charge +1 the carrier is lower when spread over the cell in HSE06 and r²SCAN+rVV10, where a higher state that holds it is counted."]}}, {"transition": "(0/-1)", "caution": "Some of these results are doubtful; see the notes after them.", "from_the_vacuum_eV": {"HSE06": -2.9, "screened hybrid": -2.99, "r²SCAN+rVV10": -3.01, "r²SCAN+rVV10 with spin–orbit coupling": -3.01, "r²SCAN+rVV10 in VASP": -3.02}, "above_the_valence_band_eV": {"HSE06": 2.69, "screened hybrid": 3.15, "r²SCAN+rVV10": 2.32, "r²SCAN+rVV10 with spin–orbit coupling": 2.32}, "below_the_conduction_band_eV": {"HSE06": -0.23, "screened hybrid": 0.31, "r²SCAN+rVV10": -0.34, "r²SCAN+rVV10 with spin–orbit coupling": -0.37}, "notes_on_the_results": {"caution": ["In HSE06 and the screened hybrid the perfect sheet's own level for trapped electrons is deeper than this one or within 0.2 eV of it, so in this step the defect holds them little better, if at all. At the charge -1 the carrier is lower when spread over the cell in r²SCAN+rVV10, where a higher state that holds it is counted."]}}, {"transition": "(-1/-2)", "caution": "Some of these results are doubtful; see the notes after them.", "from_the_vacuum_eV": {"HSE06": -2.88, "screened hybrid": -2.89, "r²SCAN+rVV10": -2.84, "r²SCAN+rVV10 with spin–orbit coupling": -2.85, "r²SCAN+rVV10 in VASP": -2.85}, "above_the_valence_band_eV": {"HSE06": 2.71, "screened hybrid": 3.25, "r²SCAN+rVV10": 2.49, "r²SCAN+rVV10 with spin–orbit coupling": 2.49}, "below_the_conduction_band_eV": {"HSE06": -0.25, "screened hybrid": 0.21, "r²SCAN+rVV10": -0.51, "r²SCAN+rVV10 with spin–orbit coupling": -0.53}, "notes_on_the_results": {"caution": ["In HSE06 and the screened hybrid the perfect sheet's own level for trapped electrons is deeper than this one or within 0.2 eV of it, so in this step the defect holds them little better, if at all. At the charge -1 the carrier is lower when spread over the cell in r²SCAN+rVV10, where a higher state that holds it is counted."]}}], "agreement_of_the_methods": "HSE06, r²SCAN+rVV10 and rev-vdW-DF2 agree on the sign of the formation energy from the elements, and span 0.20 eV, or 32% of the largest. HSE06, screened hybrid, r²SCAN+rVV10 and rev-vdW-DF2 agree on its charge at mid-gap. From the vacuum, the 3 functionals' (+2/+1) levels span 0.50 eV, or 20% of HSE06's gap. From the vacuum, the 3 functionals' (+1/0) levels span 0.44 eV, or 18% of HSE06's gap. From the vacuum, the 3 functionals' (0/-1) levels span 0.11 eV, or 4% of HSE06's gap. From the vacuum, the 3 functionals' (-1/-2) levels span 0.05 eV, or 2% of HSE06's gap.", "states": [{"charge": 2, "method": "HSE06", "net_spin_μB": 0, "structure": "One S lies 0.40 Å outwards and 1.08 Å sideways from a site of S, with 3 Ge at 2.28, 2.48 and 2.58 Å. From it, that site's other neighbours are 1 Ge at 3.97 Å. One N lies 0.35 Å sideways from a site of S, with 1 H at 1.02 Å and 3 Ge at 1.87, 2.10 and 2.18 Å. One H lies 0.81 Å outwards and 0.30 Å sideways from a site of S, with 1 N at 1.02 Å. Around a taken site of S, Ge–Ge has closed from 3.91 to 3.06 Å. Those two sites are 3.54 Å apart. The sheet bends by 0.3 Å across the cell.", "Bader_charges_e": ["S -0.83", "N -1.44", "H +0.40"], "one_electron_levels_in_the_gap_eV": {"HSE06": ["1.72: empty, 63% on Ge, 35% on S", "2.42: empty, 58% on Ge, 40% on S"], "r²SCAN+rVV10 with spin–orbit coupling": ["1.12 (×2): empty", "1.70 (×2): empty", "1.87 (×2): empty"]}, "charge_correction_eV": 2.6, "nearest_atoms": ["S 0.46 0.47 -1.18", "N -0.74 -0.60 1.27", "H -0.77 -1.25 2.06", "Ge -0.56 -1.41 -0.41", "Ge 0.91 0.69 1.25", "Ge -2.46 0.70 1.59", "Ge -0.85 2.69 -1.30", "Ge 3.03 3.49 -0.98", "S -2.30 -2.68 -1.00", "Ge 2.96 -1.46 -1.04", "S 1.04 -2.95 -0.74", "Ge -2.41 -3.95 1.31", "S -2.68 1.32 -0.74", "S -0.71 3.55 0.94", "Ge 1.06 -4.09 1.51", "S -4.26 -0.88 1.29", "S 4.55 1.67 -0.75", "S 2.80 -0.82 1.26"], "next_states_found": [{"higher_by_eV": {"HSE06": 0.46}, "net_spin_μB": 0, "structure": "One N lies 0.50 Å inwards and 0.44 Å sideways from a site of S, with 3 Ge at 1.75, 1.87 and 2.07 Å. One H lies 0.71 Å beyond the sheet's outer plane of atoms, leaning from its nearest atom, with 1 Ge at 1.52 Å. Around a taken site of S, Ge–Ge has closed from 3.91 to 3.15 Å. The sheet bends by 0.2 Å across the cell."}, {"higher_by_eV": {"HSE06": 0.59}, "net_spin_μB": 0, "structure": "One Ge lies 1.19 Å inwards and 0.68 Å sideways from a site of Ge, with 1 N at 1.79 Å, 2 S at 2.19 and 2.22 Å and 1 Ge at 2.62 Å. One N lies 0.28 Å outwards and 1.09 Å sideways from a site of S, with 1 H at 1.02 Å and 2 Ge at 1.79 and 1.95 Å. From it, that site's other neighbours are 1 Ge at 3.20 Å. One H lies 1.18 Å outwards and 0.82 Å sideways from a site of S, with 1 N at 1.02 Å. Those two sites are 2.41 Å apart. The sheet bends by 0.2 Å across the cell."}]}, {"charge": 1, "method": "HSE06", "net_spin_μB": 1, "structure": "One N lies 0.21 Å inwards and 0.31 Å sideways from a site of S, with 1 H at 1.02 Å and 3 Ge at 1.93 and 2.10 (×2) Å. One H lies 0.53 Å outwards and 0.40 Å sideways from a site of S, with 1 N at 1.02 Å. The sheet bends by 0.2 Å across the cell.", "largest_moments_μB": ["Ge 0.42", "S 0.10", "S 0.10", "N 0.06", "S 0.05", "S 0.05"], "Bader_charges_e": ["N -1.43", "H +0.38"], "one_electron_levels_in_the_gap_eV": {"HSE06": ["0.60: down, empty, 53% on Ge, 40% on S, 5% on N"], "r²SCAN+rVV10 with spin–orbit coupling": ["0.38: empty"]}, "charge_correction_eV": 0.66, "nearest_atoms": ["N 0.00 0.36 0.90", "H 0.00 -0.36 1.64", "Ge 0.01 -0.51 -0.82", "Ge 1.62 1.62 1.36", "Ge -1.61 1.63 1.35", "S 1.74 2.27 -0.93", "S -1.73 2.28 -0.94", "Ge -1.73 -3.03 1.37", "Ge 1.74 -3.03 1.37", "S -1.71 -2.03 -0.91", "S 1.72 -2.04 -0.92", "S 3.49 0.08 1.15", "S -3.48 0.09 1.15"], "next_states_found": [{"higher_by_eV": {"HSE06": 0.33}, "net_spin_μB": 1, "structure": "One Ge lies 1.22 Å inwards and 0.98 Å sideways from a site of Ge, with 1 N at 1.80 Å, 2 S at 2.26 and 2.28 Å and 1 Ge at 2.61 Å. One N lies 0.38 Å outwards and 1.05 Å sideways from a site of S, with 1 H at 1.01 Å and 2 Ge at 1.80 and 1.91 Å. From it, that site's other neighbours are 1 Ge at 3.61 Å. One H lies 1.29 Å outwards and 0.82 Å sideways from a site of S, with 1 N at 1.01 Å. Those two sites are 2.41 Å apart. The sheet bends by 0.3 Å across the cell."}, {"higher_by_eV": {"HSE06": 0.45}, "net_spin_μB": 1, "structure": "One N lies 0.44 Å inwards and 0.30 Å sideways from a site of S, with 3 Ge at 1.85 (×2) and 2.00 Å. One H lies 0.74 Å beyond the sheet's outer plane of atoms, leaning from its nearest atom, with 1 Ge at 1.52 Å. Around a taken site of S, Ge–Ge has closed from 3.54 to 3.08 Å, Ge–Ge has closed from 3.91 to 3.12 Å and Ge–Ge has closed from 3.91 to 3.42 Å. The sheet bends by 0.2 Å across the cell."}]}, {"charge": 0, "method": "HSE06", "net_spin_μB": 0, "structure": "One N lies 0.38 Å inwards and 0.26 Å sideways from a site of S, with 1 H at 1.02 Å and 3 Ge at 2.01 and 2.07 (×2) Å. One H lies 0.33 Å outwards and 0.45 Å sideways from a site of S, with 1 N at 1.02 Å.", "Bader_charges_e": ["N -1.45", "H +0.36"], "one_electron_levels_in_the_gap_eV": {"HSE06": [], "r²SCAN+rVV10 with spin–orbit coupling": []}, "nearest_atoms": ["N 0.00 0.36 0.52", "H 0.00 -0.36 1.25", "Ge 0.00 -0.48 -1.30", "Ge -1.56 1.61 1.07", "Ge 1.56 1.60 1.07", "Ge -1.74 -2.95 1.27", "Ge 1.74 -2.95 1.27", "S 1.75 2.44 -1.17", "S -1.75 2.44 -1.17", "S -1.72 -2.19 -1.00", "S 1.72 -2.19 -1.00", "S -3.46 0.10 0.88", "S 3.47 0.09 0.88"], "next_states_found": [{"higher_by_eV": {"HSE06": 0.47}, "net_spin_μB": 0, "structure": "One Ge lies 0.89 Å inwards and 1.25 Å sideways from a site of S, with 1 N at 1.82 Å, 2 S at 2.35 Å and 1 Ge at 2.62 Å. From it, that site's other neighbours are 1 Ge at 3.37 Å. One N lies 0.50 Å outwards and 1.01 Å sideways from a site of S, with 1 H at 1.01 Å and 2 Ge at 1.82 and 1.89 Å. One H lies 1.10 Å outwards and 1.29 Å sideways from a site of Ge, with 1 N at 1.01 Å. From it, that site's other neighbours are 2 S at 3.33 and 4.01 Å. Those two sites are 2.41 Å apart. The sheet bends by 0.3 Å across the cell."}, {"higher_by_eV": {"HSE06": 0.78}, "net_spin_μB": 0, "structure": "One N lies 0.48 Å inwards and 0.23 Å sideways from a site of S, with 3 Ge at 1.82 and 1.94 (×2) Å. One H lies 0.73 Å beyond the sheet's outer plane of atoms, leaning from its nearest atom, with 1 Ge at 1.52 Å. Around a taken site of S, Ge–Ge has closed from 3.54 to 2.99 Å, Ge–Ge has closed from 3.91 to 3.15 Å and Ge–Ge has closed from 3.91 to 3.42 Å. The sheet bends by 0.3 Å across the cell."}]}, {"charge": -1, "method": "HSE06", "net_spin_μB": 1, "structure": "One N lies 0.43 Å inwards and 0.31 Å sideways from a site of S, with 1 H at 1.03 Å and 3 Ge at 2.01 and 2.06 (×2) Å. One H lies 0.23 Å outwards and 0.46 Å sideways from a site of S, with 1 N at 1.03 Å. Around a taken site of S, Ge–Ge has closed from 3.54 to 3.10 Å.", "largest_moments_μB": ["Ge 0.27", "Ge 0.26", "S 0.08", "S 0.08"], "Bader_charges_e": ["N -1.46", "H +0.36"], "one_electron_levels_in_the_gap_eV": {"HSE06": ["1.45: up, filled, 60% on Ge, 32% on S, 7% on H", "2.31: down, empty, 62% on Ge, 33% on S"], "r²SCAN+rVV10 with spin–orbit coupling": ["1.40: filled"]}, "charge_correction_eV": 0.66, "nearest_atoms": ["N 0.00 0.38 0.50", "H 0.00 -0.38 1.19", "Ge 0.00 -0.46 -1.33", "Ge -1.55 1.60 1.08", "Ge 1.55 1.60 1.07", "Ge -1.48 -2.82 1.35", "Ge 1.48 -2.83 1.35", "S -1.76 2.47 -1.15", "S 1.76 2.47 -1.16", "S 1.67 -2.17 -0.94", "S -1.67 -2.17 -0.94", "S -3.46 0.09 0.92", "S 3.46 0.09 0.92"]}, {"charge": -2, "method": "HSE06", "net_spin_μB": 0, "structure": "One N lies 0.48 Å inwards and 0.41 Å sideways from a site of S, with 1 H at 1.04 Å and 3 Ge at 2.02 and 2.05 (×2) Å. One H lies 0.15 Å outwards and 0.37 Å sideways from a site of S, with 1 N at 1.04 Å. Around a taken site of S, Ge–Ge has closed from 3.54 to 3.10 Å. Of the host's atoms, these have drawn together: Ge–Ge from 3.54 to 2.64 Å. Of the host's atoms, these have drawn apart: Ge–S from 2.41 to 3.37 Å (×2). The sheet bends by 0.3 Å across the cell.", "Bader_charges_e": ["N -1.47", "H +0.36"], "one_electron_levels_in_the_gap_eV": {"HSE06": ["1.24: filled, 70% on Ge, 23% on S, 5% on H"], "r²SCAN+rVV10 with spin–orbit coupling": ["1.18 (×2): filled"]}, "charge_correction_eV": 2.5, "nearest_atoms": ["N 0.00 0.39 0.58", "H 0.00 -0.39 1.26", "Ge 0.00 -0.49 -1.23", "Ge 1.55 1.60 1.15", "Ge -1.55 1.60 1.15", "Ge 1.32 -2.73 1.64", "Ge -1.32 -2.73 1.64", "S -1.62 -2.19 -0.69", "S 1.63 -2.19 -0.69", "S 1.77 2.41 -1.11", "S -1.77 2.41 -1.11", "S -3.46 0.07 1.07", "S 3.46 0.08 1.07"], "next_states_found": [{"higher_by_eV": {"HSE06": 0.15}, "net_spin_μB": 0, "structure": "One N lies 0.47 Å inwards and 0.42 Å sideways from a site of S, with 3 Ge at 1.90 Å. One H lies 0.27 Å beyond the sheet's outer plane of atoms, bridging two atoms, with 2 Ge at 1.79 Å. Around a taken site of S, Ge–Ge has closed from 3.54 to 2.91 Å and Ge–Ge has closed from 3.91 to 3.33 Å (×2). Of the host's atoms, these have drawn apart: Ge–S from 2.41 to 2.96 Å (×2). The sheet bends by 0.3 Å across the cell."}]}], "lowest_neutral_shapes_of_the_search": [{"method": "r²SCAN+rVV10, roughly, in the small cell", "above_the_lowest_eV": 0.0, "net_spin_μB": 0, "structure": "One N lies 0.37 Å inwards and 0.26 Å sideways from a site of S, with 1 H at 1.03 Å and 3 Ge at 2.01 and 2.07 (×2) Å. One H lies 0.34 Å outwards and 0.47 Å sideways from a site of S, with 1 N at 1.03 Å."}, {"method": "r²SCAN+rVV10, roughly, in the small cell", "above_the_lowest_eV": 0.59, "net_spin_μB": 0, "structure": "One Ge lies 0.82 Å inwards and 1.22 Å sideways from a site of S, with 1 N at 1.82 Å, 2 S at 2.36 Å and 1 Ge at 2.60 Å. From it, that site's other neighbours are 1 Ge at 3.37 Å. One N lies 0.55 Å outwards and 1.04 Å sideways from a site of S, with 1 H at 1.02 Å and 2 Ge at 1.82 and 1.89 Å. One H lies 1.14 Å outwards and 1.28 Å sideways from a site of Ge, with 1 N at 1.02 Å. From it, that site's other neighbours are 2 S at 3.37 and 4.01 Å. Those two sites are 2.41 Å apart. The sheet bends by 0.2 Å across the cell."}, {"method": "r²SCAN+rVV10, roughly, in the small cell", "above_the_lowest_eV": 0.76, "net_spin_μB": 0, "structure": "One N lies 0.43 Å inwards and 0.23 Å sideways from a site of S, with 3 Ge at 1.82 and 1.96 (×2) Å. One H lies 0.76 Å beyond the sheet's outer plane of atoms, leaning from its nearest atom, with 1 Ge at 1.52 Å. Around a taken site of S, Ge–Ge has closed from 3.53 to 3.00 Å, Ge–Ge has closed from 3.90 to 3.14 Å and Ge–Ge has closed from 3.90 to 3.41 Å."}, {"method": "r²SCAN+rVV10, roughly, in the small cell", "above_the_lowest_eV": 1.27, "net_spin_μB": 0, "structure": "One Ge lies 0.72 Å inwards and 1.07 Å sideways from a site of S, with 1 H at 1.57 Å, 1 N at 1.78 Å and 2 S at 2.27 Å. From it, that site's other neighbours are 2 Ge at 3.31 Å. One N lies 0.25 Å inwards and 0.68 Å sideways from a site of S, with 3 Ge at 1.78 and 1.94 (×2) Å. One H lies 0.32 Å beyond the sheet's outer plane of atoms, leaning from its nearest atom, with 1 Ge at 1.57 Å. A site of Ge is empty, and around it S–S is 3.41 Å, against 3.53 Å in the perfect sheet. Those two sites are 2.40 Å apart. The sheet bends by 0.3 Å across the cell."}], "run_times": ["r²SCAN+rVV10 single point in our DFT code (48 atoms): 17 s on 4 vCPUs (AMD EPYC).", "r²SCAN+rVV10 rough relaxations of the search, up to eight in turn, in our DFT code, 18 runs (49 atoms): 117 to 2,010 s each on 4 vCPUs (AMD EPYC 9755).", "relaxations with a learned potential, and not DFT (49 atoms): 3 s on one shared H100.", "r²SCAN+rVV10 single point in our DFT code, 7 runs (100 to 101 atoms): 40 to 194 s each on 16 vCPUs (AMD EPYC, AMD EPYC 9755, Intel Xeon).", "r²SCAN+rVV10 relaxation in our DFT code, 17 runs (101 atoms): 124 to 641 s each on 16 vCPUs (AMD EPYC 9755, Intel Xeon 6975P-C).", "HSE06 single point in our DFT code (100 atoms): 12 s on one H200.", "HSE06 relaxation in our DFT code, 20 runs (101 atoms): 14 to 42 s each on one H100.", "HSE06 search for a lower electronic state in our DFT code, 5 runs (101 atoms): 34 to 44 s each on one H100.", "r²SCAN+rVV10 search for a lower electronic state in our DFT code, 6 runs (101 atoms): 251 to 347 s each on 16 vCPUs (AMD EPYC 9755).", "screened hybrid single point in our DFT code (100 atoms): 31 s on one H200.", "screened hybrid single point with a search for a lower electronic state in our DFT code, 5 runs (101 atoms): 46 to 106 s each on one H100.", "rev-vdW-DF2 single point in our DFT code (100 atoms): 22 s on 16 vCPUs (AMD EPYC).", "rev-vdW-DF2 relaxation with a search for a lower electronic state in our DFT code, 5 runs (101 atoms): 110 to 792 s each on 16 vCPUs (AMD EPYC 9755, Intel Xeon 6975P-C).", "r²SCAN+rVV10 spin–orbit single point in our DFT code (100 atoms): 10 s on one H200.", "r²SCAN+rVV10 spin–orbit single point with a search for a lower electronic state in our DFT code, 5 runs (101 atoms): 13 to 30 s each on one H100."]}